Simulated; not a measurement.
{"formula": "Ba3WO6", "space_group": "P-1", "property": "band gap under pressure", "method": {"name": "r²SCAN, from cells of slightly less and more volume with the shape and atoms relaxed, at 0 K", "program": "dft", "known_error": "In our tests of r²SCAN on nine mostly stiff crystals without moments, the gap's dE/d ln V was on average 1.0 eV from the measured one and its dE/dP 7 meV per GPa, though a soft crystal's error per GPa can be many times that."}, "notes": ["The slopes leave out spin–orbit coupling, which can change them.", "The remaining notes are on the crystal's structure and ground state.", "In a wide-gap oxide of Ti, V, Nb, Ta, Mo or W, the gap in r²SCAN is typically 0 to 15% below the measured edge of absorption, by our tests."], "caution": "Some of these results are doubtful; see the notes after them.", "values": {"gap_slope_with_pressure_meV_per_GPa": 11.5, "gap_slope_with_log_volume_eV": -0.93, "least_direct_gap_slope_with_log_volume_eV": -1.55, "hydrostatic_bulk_modulus_GPa": 81.4}, "structure": {"cell": {"a": 6.063, "b": 6.541, "c": 8.785, "alpha": 86.46, "beta": 90.06, "gamma": 89.73}, "sites": [["Ba", "2i", 0.2462, 0.2945, 0.2423], ["Ba", "2i", 0.2461, 0.7775, 0.4989], ["Ba", "2i", 0.2488, 0.8219, 0.0348], ["W", "2i", 0.2542, 0.2224, 0.7358], ["O", "2i", 0.0043, 0.0321, 0.729], ["O", "2i", 0.0692, 0.4481, 0.686], ["O", "2i", 0.1975, 0.2331, 0.9531], ["O", "2i", 0.3076, 0.1777, 0.5255], ["O", "2i", 0.4428, 0.9771, 0.7911], ["O", "2i", 0.4831, 0.6198, 0.257]], "relaxed_in": "r²SCAN", "starting_structure": "a calculated one from the Alexandria database"}, "ground_state": {"method": "r²SCAN", "program": "dft", "energy_above_hull_meV_per_atom": 37, "band_gap_eV": 3.3, "band_gap_with_spin_orbit_eV": 3.28, "magnetic_order": "none"}, "notes_on_the_results": {"notes": ["With 2% less and more volume (steps of 0.02 in ln V), and the shape and atoms relaxed, the pressure changes by +1.72 and −1.54 GPa, which is a bulk modulus of 81.4 GPa. Each 1% of volume changes a by 0.23%, b by 0.53% and c by 0.25%, and the angles too.", "The r²SCAN gap changes by +20 meV when squeezed and by −17 meV when stretched, so dE/d ln V is −0.93 eV and dE/dP is 11.5 meV per GPa.", "The least direct gap changes by +33 meV when squeezed and by −29 meV when stretched, so its dE/d ln V is −1.55 eV and its dE/dP is 19.0 meV per GPa.", "A slope of under 1 eV in the volume is within the method's error, so even its sign is unsure.", "The remaining notes are on the crystal's structure and ground state.", "The crystal lies 37 meV per atom above another structure of this formula, one built by analogy with a form of Sr₃WO₆, in space group P1."]}, "run_times": {"this_property": ["r²SCAN relaxation in a fixed cell, 11 runs (20 atoms, 108 k-points): from 21 s (3 steps) to 46 s (4 steps) on 16 vCPUs (AMD EPYC), summing to 6.0 min.", "r²SCAN single point with band energies, 3 runs (20 atoms, bands at 67 k-points): from 13 s (24 k-points) to 15 s (32 k-points) on 16 vCPUs (AMD EPYC), summing to 43 s.", "Together these used 1.8 vCPU-hours."]}}